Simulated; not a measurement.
{"defect": "a vacancy of O", "place": "5.3 Å into the amorphous Al₂O₃ from interface 1, the upper (110) face of In₀.₅Ga₀.₅As under Al₂O₃", "stack": "Al₂O₃ on In₀.₅Ga₀.₅As(110)", "series": ["the O vacancy in a stack of Al₂O₃ on In₀.₅Ga₀.₅As(110), by its depth at interface 1, the upper (110) face of In₀.₅Ga₀.₅As under Al₂O₃"], "model": "The clean cell has 262 atoms and is 11.8 × 12.5 Å in the plane. It repeats 18 Å of In₀.₅Ga₀.₅As and 12 Å of amorphous Al₂O₃, with no vacuum. The cell is a periodic stack of 18 Å of In₀.₅Ga₀.₅As(110), at its own r²SCAN lattice in the plane, and 12 Å of amorphous Al₂O₃, of about 3.2 g/cm³. The alloy is ordered, with In and Ga in alternate (110) planes, and Ga in the outer ones. The channel's two faces have 8 Ga–O, 4 As–Al, 2 Ga–H and 2 As–H bonds. The film has just enough oxygen to close every shell. The learned potentials NEP89 and PET-MAD melted the film and cooled it over about 110 ps, with restraints that kept the faces' chosen bonds, the layers and a small dipole, and kept it from crystallising. It was chosen from several such quenches for a clean gap and a weak field in the channel, in r²SCAN. r²SCAN made and undid 12 defects in it, to let it settle, and relaxed its atoms and its period. A real interface has many local structures, and this is only one model. Its faces' As was allowed to bond to the film's metal but not to O, which sets a large dipole. Six As and two Ga atoms there are threefold. In HSE06 the film's bands, and probably its defects' levels with them, lie 1.5 eV lower against the channel than on a cation-terminated (001) face, and the barrier for electrons is 1.2 eV in place of 2.8. Measured barriers are nearer the latter.", "method": "Plane-wave PAW DFT in our DFT code, with waves that fade out about a cutoff of 510 eV and end at 561, the one k-point (¼, ¼, ¼) and 0.01 eV of Gaussian smearing. The meta-GGA r²SCAN and the screened hybrid HSE06 each relaxed all the atoms, at a fixed lattice. The learned potential PET-MAD, which knows no charge, relaxed 48 starts near this site and proposed 14 forms. Rough neutral single points, and then the relaxed states' orbitals, suggested which charges could be stable with the Fermi level between about -1.6 and 1.6 eV on HSE06's scale below. No charge past ±4 was tried, nor past ±2 in a cell that differs from the clean one only by an O atom or an added H. r²SCAN relaxed the likeliest forms, and some that were built by rule, with the charge +2, +1, 0, −1 or −2. In each charge that it held, it also relaxed any new form among the lowest two that another learned potential found from those forms and 32 or more distortions. That search had two rounds, whose starts and forms are counted together, repeats included. The second had more and other distortions, and handed up to twice as many forms to r²SCAN. HSE06 relaxed the lowest of them and further starts, with the charge 0. Each charge's lowest state was then solved again, in every functional, with a free spin and a search for lower electronic states. A charge counts only if it stays at the defect. Its periodic images are removed by this study's own solution of Komsa and Pasquarello's model, with a Gaussian charge and a fitted dipole between layers of calculated permittivity, lined up at the far atoms. As a check, HSE06 relaxed each state again in a cell of twice the area, without that search. A layer's band edges are calculated apart, in the same functional on a k-mesh, and lined up by the potential at its inner atoms. They are the bulk material's, and lack a thin layer's confinement, though a monolayer's are those of the lone sheet. A crystal's have r²SCAN's shift from spin–orbit coupling, which nothing else has, and a glass's lie in the tails of its bands. No energy has vibrations or temperature.", "known_errors": "Against 10 measured levels of dangling bonds at Si and SiC under SiO₂, HSE06 was 0.58 eV off on average (28% of the gap). That failed our check, as it did no better between like cases than predicting no change. On Si its +1/0 levels were on average 0.31 eV too low (28%), and its 0/−1 levels 0.13 eV too high (12%). On SiC those of a C adatom over a second-layer C, which may not be the measured centre, were 2.01 eV too high (62%). Against 46 measured levels of main-group defects in bulk crystals, placed in the middle of such stacks' channels, HSE06 gave a value for 43, and was 0.13 eV off on average (7% of the gap). That missed our marks, but beat predicting no change between like cases. Against 24 measured levels of transition metals placed likewise, HSE06 was 0.18 eV off on average (13% of the gap). That passed our check. Against 9 measured levels in insulators, which are less surely assigned, HSE06 gave a value for 7, and was 0.54 eV off on average (8% of the insulator's calculated gap), mostly too low. That missed our marks, but beat predicting no change between like cases. Against 36 measured valence offsets at insulators, HSE06 was 0.73 eV off on average (36% of their size), mostly too low. That missed our marks, but beat predicting no change between like cases. HSE06's isotropic hyperfine couplings were a median of 22% from 9 measured ones. That missed our marks, but beat predicting no change between like cases. This stack's HSE06 barrier for holes from In₀.₅Ga₀.₅As into amorphous Al₂O₃, as a mean over its interfaces, is 1.04 eV (39%) over one laboratory's measurement. This stack's HSE06 barrier for electrons from the valence edge of In₀.₅Ga₀.₅As into amorphous Al₂O₃, as a mean over its interfaces, is 1.63 eV (48%) under the median of 2 laboratories' measurements. A 4×4 k-mesh moved r²SCAN's formation energies of seven defects by up to 0.03 eV (about 1%) in a stack on Si that is 12 Å wide, and a Si vacancy's by 0.18 eV (about 5%) in one of 11 Å. The search for forms had one round unless the method says two, and it can miss a lower one, above all in a glass. After one round, a harder search put some charge over 0.1 eV lower in r²SCAN in 18 of 70 random defects, by 0.55 eV on average (19% of those formation energies) and up to 1.3. After two, a third round did so in 8 of 50 others, by 0.47 eV on average (23% of those formation energies) and up to 1.0. A state with fewer than two unpaired electrons had our DFT code's light search for lower electronic states, and its standard one lowered none of 180 such states. In 139 defects, VASP's r²SCAN levels on the same structures differed by 0.02 eV on average (0.8% of the first layer's HSE06 gap).", "notes": ["No vacancy was annealed. An ionic glass can close up around an ionised one, so charge +2 may reach lower forms, which would raise its levels. In two bulk cells of amorphous IGZO, anneals gained 0.5 to 0.9 eV, though much of that may have been the glass's own ageing.", "Other charges were tried only in r²SCAN, which gave none that HSE06 took up. This cell can't show a shallow level.", "The defect may have further levels in its own layer's wider gap, since a charge whose orbital lies in the bands of In₀.₅Ga₀.₅As can't be kept on it here."], "conventions": "Edges, levels and orbitals count from each functional's own valence edge of In₀.₅Ga₀.₅As, where that layer comes nearest to the defect. A formation energy has the Fermi level there, and exchanges atoms with O₂ molecules. Atoms keep their numbers in the clean stack. The near atoms' places count from the defect's centre, with z across the layers. Each is at its periodic image nearest that, so a bond may cross the cell's edge. An IAO charge is an atom's charge in our DFT code's intrinsic atomic orbitals.", "the_site_in_the_clean_stack_in_HSE06": {"atoms": [{"atom": "O166", "bonds_angstrom": ["Al 1.710", "Al 1.800", "Al 1.855"], "bond_angles_degrees": [93.5, 123.7, 141.5], "iao_charge": -0.91}], "distances_between_its_neighbours_angstrom": [2.66, 3.14, 3.31]}, "band_edges_eV": {"HSE06": {"In₀.₅Ga₀.₅As": {"valence": 0.0, "conduction": 0.52}, "amorphous Al₂O₃": {"valence": -3.83, "conduction": 1.61}}, "HISS": {"In₀.₅Ga₀.₅As": {"valence": 0.0, "conduction": 0.84}, "amorphous Al₂O₃": {"valence": -4.41, "conduction": 2.1}}, "TASK": {"In₀.₅Ga₀.₅As": {"valence": 0.0, "conduction": 0.83}, "amorphous Al₂O₃": {"valence": -3.47, "conduction": 2.65}}, "r²SCAN": {"In₀.₅Ga₀.₅As": {"valence": 0.0, "conduction": 0.19}, "amorphous Al₂O₃": {"valence": -3.2, "conduction": 1.17}}, "G₀W₀ from HSE06, in the bulk crystal, on HSE06's scale, with no like correction to the defect's levels": {"known_error": "G₀W₀'s edges aren't shown to be better than the hybrids'. It has no vertex terms or vibrations, its gap of Si is 1.41 eV, or 26% over the 1.12 measured at room temperature, and a start from r²SCAN made seven crystals' gaps 6 to 15% narrower.", "In₀.₅Ga₀.₅As": {"valence": -0.53, "conduction": 0.14}}}, "lowest held charges as the Fermi level rises through the gap of In₀.₅Ga₀.₅As": {"HSE06": ["0"], "HISS": ["0"], "TASK": ["0"], "r²SCAN": ["0"]}, "charge_states": [{"charge": "0", "formation_energy_eV": {"HSE06": 6.13, "HISS": 6.64, "r²SCAN": 6.42}, "in_HSE06": {"net_spin_moment_mu_B": 0, "atoms": [{"atom": "Al132", "bonds_angstrom": {"O159": 1.804, "O157": 1.841, "O138": 1.886}, "bond_angles_degrees": [96.3, 97.3, 105.0], "iao_charge": 0.87, "iao_charge_in_the_clean_stack": 1.34}, {"atom": "Al183", "bonds_angstrom": {"O140": 1.802, "O184": 1.852, "O230": 1.876, "O219": 1.902}, "bond_angles_degrees": [79.4, 80.2, 92.2, 98.2, 142.8, 157.3], "iao_charge": 1.09, "iao_charge_in_the_clean_stack": 1.33}, {"atom": "Al148", "bonds_angstrom": {"O184": 1.764, "O187": 1.803, "O188": 1.842, "O232": 1.892}, "bond_angles_degrees": [85.9, 94.0, 94.1, 109.2, 116.3, 134.4], "iao_charge": 1.17, "iao_charge_in_the_clean_stack": 1.32}, {"atom": "Al147", "bonds_angstrom": {"O193": 1.745, "O113": 1.756, "O180": 1.8, "O138": 1.817}, "bond_angles_degrees": [87.6, 93.4, 115.3, 115.9, 120.2, 126.5], "iao_charge": 1.34, "iao_charge_in_the_clean_stack": 1.31}, {"atom": "O176", "bonds_angstrom": {"Al160": 1.795, "Al234": 1.836, "Al222": 1.915}, "bond_angles_degrees": [110.7, 116.7, 131.0], "iao_charge": -0.88, "iao_charge_in_the_clean_stack": -0.89}, {"atom": "Al234", "bonds_angstrom": {"O113": 1.749, "O115": 1.768, "O176": 1.836, "As97": 2.647}, "bond_angles_degrees": [97.1, 102.4, 102.5, 107.0, 122.1, 122.1], "iao_charge": 1.14, "iao_charge_in_the_clean_stack": 1.15}, {"atom": "O245", "bonds_angstrom": {"Al258": 1.718, "Al222": 1.872, "Al242": 1.957}, "bond_angles_degrees": [91.6, 117.6, 134.2], "iao_charge": -0.9, "iao_charge_in_the_clean_stack": -0.89}], "distances_across_the_defect_angstrom": {"Al183–Al148": 2.73, "Al132–Al183": 2.91, "Al132–Al148": 2.96}, "new_bonds_angstrom": {"O176–Al222": 1.91, "Al242–O245": 1.96}, "broken_bonds_angstrom": {"Al147–O176": 3.04, "Al234–O245": 3.1}, "largest_move_of_a_host_atom_angstrom": {"within 5 Å": 0.41, "beyond": 0.92}, "localised_orbitals": [{"eV": -2.22, "spin": "both", "filling": 1.0, "share_on_the_near_atoms": 0.44, "largest_shares": {"Al132": 0.15, "Al183": 0.09, "Al148": 0.05, "O230": 0.02}}], "included_correction_for_periodic_images_eV": -0.01, "near_atoms_angstrom": {"Al132": [0.46, 1.45, -0.19], "Al183": [-0.21, -0.98, 1.25], "Al148": [0.25, -1.23, -1.43], "O184": [-0.51, -2.17, -0.14], "O230": [1.59, -1.4, 1.58], "O188": [2.07, -1.18, -1.15], "O214": [-2.03, 1.71, 0.33], "O219": [-2.08, -0.84, 1.62], "O187": [-0.86, -0.47, -2.63], "O157": [2.28, 1.67, -0.32], "O138": [-0.26, 2.37, -1.67], "O159": [0.19, 2.75, 1.03], "Al123": [-3.03, 0.22, 0.61], "O140": [-0.19, -0.86, 3.05], "Al136": [2.86, -1.51, 0.41], "O227": [-3.24, -0.69, -0.93], "Al167": [-1.45, 2.52, 1.9], "O232": [0.33, -2.69, -2.63], "Al147": [0.24, 2.64, -3.4], "O180": [2.0, 2.47, -3.04], "Al258": [1.84, -3.66, -2.36], "O193": [-0.4, 1.51, -4.57], "Al160": [-0.7, 5.61, -1.02], "O113": [-0.51, 3.92, -4.34], "O176": [0.46, 5.5, -2.39], "O245": [2.41, -5.18, -2.93], "Al222": [2.25, 5.8, -1.78], "Al234": [0.18, 5.52, -4.2], "O115": [-1.15, -5.78, -4.37], "Al242": [4.12, -5.83, -3.61], "As97": [2.19, 5.43, -5.93]}}, "change of HSE06's formation energy in a cell of twice the area, eV": -0.13, "higher_forms_without_the_electronic_search": {"r²SCAN": [{"eV_higher": 0.1, "net_spin_moment_mu_B": 0}, {"eV_higher": 0.22, "net_spin_moment_mu_B": 0, "new_bonds_angstrom": {"Al148–O231": 2.08}, "broken_bonds_angstrom": {"Al153–O231": 2.73}}, {"eV_higher": 0.27, "net_spin_moment_mu_B": 0, "new_bonds_angstrom": {"Al132–Al148": 2.68, "Al135–O137": 2.02, "O171–Al183": 1.9, "O176–Al222": 1.84, "Al206–O224": 2.02, "Al242–O245": 1.92}, "broken_bonds_angstrom": {"Ga104–O113": 2.9, "Al127–O196": 2.68, "Al144–O171": 2.67, "Al147–O176": 3.26, "O224–Al247": 3.23, "Al234–O245": 3.04}}, {"eV_higher": 0.53, "net_spin_moment_mu_B": 0, "new_bonds_angstrom": {"Al132–Al148": 2.47, "O171–Al183": 1.9, "O176–Al222": 1.91, "Al206–O232": 2.08, "Al242–O245": 1.92}, "broken_bonds_angstrom": {"Al127–O196": 2.57, "Al144–O171": 2.68, "Al147–O176": 3.08, "Al148–O232": 2.77, "Al234–O245": 3.09}}]}}], "to_add_to_HSE06's_formation_energies_eV": {"with O from amorphous Al₂O₃ that is in equilibrium with the element Al": -5.0}, "charges_tried_and_not_held": {"r²SCAN": {"+2": "a hole lay in the stack's own filled states, wholly or in part", "+1": "the charge or a change of bonds went elsewhere in the stack", "−1": "the charge or a change of bonds went elsewhere in the stack", "−2": "the charge or a change of bonds went elsewhere in the stack"}}, "agreement_of_the_functionals": {"formation_energies_of_one_sign": "1 of 1"}, "run_times": ["r²SCAN relaxation in our DFT code (262 atoms): 150 s on 16 vCPUs (AMD EPYC).", "search of the defect's forms with the learned potential PET-MAD, 2 runs (261 atoms): 247 to 302 s each on 16 vCPUs (AMD EPYC, Intel Xeon).", "r²SCAN single point with a search for lower states in our DFT code (262 atoms): 126 s on 32 vCPUs (AMD EPYC).", "r²SCAN rough single points on the proposed forms in our DFT code, 4 runs (261 atoms): 184 to 269 s each on 16 vCPUs (AMD EPYC 9755).", "r²SCAN relaxation in our DFT code, 13 runs (261 to 262 atoms): 16 to 44 s each on one H100.", "relaxations with a learned potential, and not DFT, 2 runs (261 atoms): 7 to 12 s each on one shared H100.", "r²SCAN single point with a search for lower states in our DFT code, 2 runs (261 atoms): 22 to 25 s each on one H100.", "HSE06 relaxation in our DFT code, 2 runs (262 to 524 atoms): 30 to 64 s each on one H200.", "HSE06 single point with a search for lower states in our DFT code (262 atoms): 59 s on one H200.", "HSE06 relaxation in our DFT code, 2 runs (261 to 523 atoms): 33 to 114 s each on one H100.", "HSE06 single point with a search for lower states in our DFT code (261 atoms): 58 s on one H100.", "HISS single point with a search for lower states in our DFT code, 2 runs (261 to 262 atoms): 79 to 85 s each on one H100.", "TASK single point with a search for lower states in our DFT code (261 atoms): 22 s on one H100.", "TASK single point with a search for lower states in our DFT code (262 atoms): 118 s on 32 vCPUs (AMD EPYC)."]}